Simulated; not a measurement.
{"formula": "Ca2Br3Cl", "space_group": "P-3m1", "property": "band gap", "method": {"name": "HSE06, without phonons or spin–orbit coupling, but for the values that name the coupling", "program": "dft"}, "values": {"band_gap_eV": 5.95, "gap_type": "direct", "valence_top_at": "Γ", "conduction_bottom_at": "Γ", "least_direct_gap_eV": 5.95, "band_gap_with_spin_orbit_eV": 5.87}, "structure": {"cell": {"a": 8.359, "c": 6.191}, "sites": [["Ca", "1a", 0, 0, 0], ["Ca", "3e", 0.5, 0, 0], ["Br", "6i", 0.1664, 0.8336, 0.2561], ["Cl", "2d", "1/3", "2/3", 0.7841]], "relaxed_in": "r²SCAN+rVV10", "starting_structure": "a calculated one from the Alexandria database"}, "ground_state": {"method": "r²SCAN+rVV10", "program": "dft", "energy_above_hull_meV_per_atom": 12, "band_gap_eV": 5.09, "magnetic_order": "none"}, "notes_on_the_results": {"notes": ["The gap with spin–orbit coupling is HSE06's, less the 0.08 eV that the coupling takes from the gap in r²SCAN on this structure."], "on_the_method": {"known_error": "In our tests on ten ionic halides to which it gave 4 to 6 eV, HSE06 was 1.1 to 2.6 eV narrower than the measured band gap."}}, "run_times": {"this_property": ["HSE06 single point with band energies (12 atoms, 18 k-points, bands at 2 k-points): 10 s on 16 vCPUs (Intel Xeon).", "r²SCAN single point, 2 runs (12 atoms): 8 s (36 k-points) and 17 s (150 k-points) on 4 vCPUs (Intel Xeon).", "r²SCAN single point with band energies (12 atoms, 36 k-points, bands at 57 k-points): 10 s on 16 vCPUs (Intel Xeon).", "r²SCAN single point with band energies (12 atoms, 36 k-points, bands at 4 k-points): 8 s on 4 vCPUs (Intel Xeon).", "r²SCAN+SOC single point with band energies (12 atoms, 36 k-points, with a search for the band edges over many further k-points): 14 s on 16 vCPUs (Intel Xeon).", "Together these used 11 vCPU-minutes.", "Of these, the runs added for a study of the band edges with spin–orbit coupling (methods run: r²SCAN, r²SCAN+SOC) used 8.6 vCPU-minutes.", "A calculation may also rest on runs that weren't added for it."]}}